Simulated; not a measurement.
{"formula": "MgB2O(OH)6", "space_group": "P4_2/n", "property": "electric field gradients and quadrupole couplings", "method": {"name": "r²SCAN", "program": "dft", "known_error": "In our tests on 74 crystals, 83 quadrupole couplings of various elements lay typically 10% from the measured ones, and within 25% four times in five, though small ones can be far off."}, "notes": ["The gradients are for atoms at rest. Vzz is the tensor's principal value of largest size. A coupling is the size of eQVzz/h, for the isotope's tabulated quadrupole moment Q (Stone, IAEA, INDC(NDS)-0833, 2021). A site's number counts its element's sites in the structure's order.", "Our tests had no ²H. Where water or a CH₃, NH₃ or NH₄ group turns, a measured coupling is an average, and can be far smaller.", "The remaining notes are on the crystal's structure and ground state.", "A measured crystal that otherwise matches it is reported with a distortion to a lower symmetry, which the calculated one lacks.", "The gap in r²SCAN is typically 20 to 30% too narrow, by our tests."], "caution": "Some of these results are doubtful; see the notes after them.", "values": {"sites": {"Mg": {"Vzz_1e21_V_per_m2": 0.77, "asymmetry": 0.74, "isotope": "25Mg", "quadrupole_coupling_size_MHz": 3.7, "highest_NQR_line_MHz": 1.02}, "H1": {"Vzz_1e21_V_per_m2": 4.08, "asymmetry": 0.09, "isotope": "2H", "quadrupole_coupling_size_MHz": 0.282, "highest_NQR_line_MHz": 0.218}, "H2": {"Vzz_1e21_V_per_m2": 3.62, "asymmetry": 0.11, "isotope": "2H", "quadrupole_coupling_size_MHz": 0.25, "highest_NQR_line_MHz": 0.194}, "H3": {"Vzz_1e21_V_per_m2": 3.18, "asymmetry": 0.1, "isotope": "2H", "quadrupole_coupling_size_MHz": 0.22, "highest_NQR_line_MHz": 0.17}, "B": {"Vzz_1e21_V_per_m2": 0.36, "asymmetry": 0.9, "Vzz_axis": "at 80° to its shortest bond (to O)", "isotope": "11B", "quadrupole_coupling_size_MHz": 0.354, "highest_NQR_line_MHz": 0.2}, "O1": {"Vzz_1e21_V_per_m2": -8.54, "asymmetry": 0.99, "isotope": "17O", "quadrupole_coupling_size_MHz": 5.29, "highest_NQR_line_MHz": 1.4}, "O2": {"Vzz_1e21_V_per_m2": 12.6, "asymmetry": 0.88, "isotope": "17O", "quadrupole_coupling_size_MHz": 7.79, "highest_NQR_line_MHz": 2.1}, "O3": {"Vzz_1e21_V_per_m2": -11.6, "asymmetry": 0.92, "isotope": "17O", "quadrupole_coupling_size_MHz": 7.21, "highest_NQR_line_MHz": 1.93}, "O4": {"Vzz_1e21_V_per_m2": 10.2, "asymmetry": 0.91, "isotope": "17O", "quadrupole_coupling_size_MHz": 6.33, "highest_NQR_line_MHz": 1.7}}}, "structure": {"origin_choice": 2, "cell": {"a": 7.59, "c": 8.16}, "sites": [["Mg", "4c", 0, 0, 0], ["H", "8g", 0.0569, 0.1209, 0.295], ["H", "8g", 0.1131, 0.1521, 0.5607], ["H", "8g", 0.115, 0.7132, 0.098], ["B", "8g", 0.1302, 0.6372, 0.8568], ["O", "4e", 0.75, 0.25, 0.2325], ["O", "8g", 0.0125, 0.4093, 0.2587], ["O", "8g", 0.0149, 0.2315, 0.5822], ["O", "8g", 0.0444, 0.7311, 0.9982]], "relaxed_in": "r²SCAN", "starting_structure": "a measured one from the Crystallography Open Database"}, "ground_state": {"method": "r²SCAN", "program": "dft", "energy_above_hull_meV_per_atom": 0, "magnetic_order": "none"}, "notes_on_the_results": {"notes": ["By Löwdin's projections, B's p orbital along the axis of Vzz holds 0.58 electrons, and the two across it 0.59 each on average. These counts move charge from anions to cations, so they compare only between sites with like neighbours, and to about 0.03 electron. In our tests an imbalance of under 0.2 electron followed the gradient poorly.", "Where the asymmetry is near 1, Vzz's sign and axis say little.", "The remaining notes are on the crystal's structure and ground state.", "The crystal's relaxation began in space group P4_2 with 64 atoms in the primitive cell, and ended within 0.03 Å of the higher symmetry of space group P4_2/n."]}, "run_times": {"this_property": ["r²SCAN single point with electric field gradients (64 atoms, 96 k-points): 12 s on 16 vCPUs (AMD EPYC).", "r²SCAN single point (64 atoms, 96 k-points): 19 s on 16 vCPUs (AMD EPYC).", "Together these used 8.3 vCPU-minutes."]}}